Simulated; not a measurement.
{"formula": "Nb2RhIrSn2", "space_group": "Pm", "property": "spin–orbit splittings at the band edges", "method": {"name": "r²SCAN with spin–orbit coupling", "program": "dft", "known_error": "In our tests on 11 semiconductors with no atom heavier than tellurium, r²SCAN's split-off energies were typically 5% under the measured ones (in Carrier and Wei, arXiv:cond-mat/0403409), while its gaps are usually too narrow, and its spin splittings have had only one test against measurement (Sakano et al., arXiv:1205.3005)."}, "notes": ["The bands, and so the gap, were made self-consistent with spin–orbit coupling, with no atom moved.", "Coordinates of k are in the reciprocal axes of the conventional cell.", "The remaining notes are on the crystal's structure and ground state.", "In an intermetallic compound, boride, carbide or silicide of a transition metal, the gap in r²SCAN can be too wide as well as too narrow."], "values": {"r²SCAN_gap_without_the_coupling_eV": 0.82, "r²SCAN_gap_with_the_coupling_eV": 0.81, "valence_top_at": "zone-boundary point k = (0, 0.5, 0)", "conduction_bottom_at": "Γ", "valence_spin_splitting_meV": 0, "valence_spin_splitting_coefficient_α_eV_Å": 0.13, "conduction_spin_splitting_meV": 0, "conduction_spin_splitting_coefficient_α_eV_Å": "under 0.05"}, "structure": {"cell": {"a": 7.575, "b": 4.373, "c": 14.502, "beta": 100.02}, "sites": [["Nb", "1a", 0, 0, 0], ["Nb", "1a", 0.2492, 0, 0.7493], ["Nb", "1a", 0.4988, 0, 0.4987], ["Nb", "1a", 0.7495, 0, 0.2492], ["Nb", "1b", 0.0013, 0.5, 0.4998], ["Nb", "1b", 0.2508, 0.5, 0.2499], ["Nb", "1b", 0.5007, 0.5, 1], ["Nb", "1b", 0.7512, 0.5, 0.7497], ["Rh", "1a", 0.0626, 0, 0.1874], ["Rh", "1a", 0.5628, 0, 0.6868], ["Rh", "1a", 0.8125, 0, 0.4366], ["Rh", "1b", 0.563, 0.5, 0.1875], ["Ir", "1a", 0.3129, 0, 0.9373], ["Ir", "1b", 0.0624, 0.5, 0.6868], ["Ir", "1b", 0.3125, 0.5, 0.4366], ["Ir", "1b", 0.8128, 0.5, 0.9374], ["Sn", "1a", 0.1216, 0, 0.3734], ["Sn", "1a", 0.3755, 0, 0.1262], ["Sn", "1a", 0.6245, 0, 0.8731], ["Sn", "1a", 0.8715, 0, 0.623], ["Sn", "1b", 0.1256, 0.5, 0.8748], ["Sn", "1b", 0.3786, 0.5, 0.6254], ["Sn", "1b", 0.6281, 0.5, 0.3743], ["Sn", "1b", 0.8759, 0.5, 0.1263]], "relaxed_in": "r²SCAN", "starting_structure": "a calculated one from the Open Quantum Materials Database"}, "ground_state": {"method": "r²SCAN", "program": "dft", "energy_above_hull_meV_per_atom": 0, "magnetic_order": "none"}, "notes_on_the_results": {"notes": ["Without the coupling, neither edge is a threefold level that lies clear of the other bands, so no split-off energy is given.", "Spins at the valence edge: the band's two branches lie within 1 meV of each other. Near the zone-boundary point k = (0, 0.5, 0) they part by 2αk, with a linear coefficient α of 0.13 eV Å along [0 1 0], 0.11 roughly along [1 0 −1], and next to nothing at right angles to both. The spins turn the opposite way to k as k goes round the point, in Dresselhaus's pattern. Their component along any one axis makes up at most 60% of their squared length, with each direction of k weighted by its splitting squared. Rashba's pattern makes up 1% of the spins' squared length, with the same weights.", "Spins at the conduction edge: the band's two branches lie within 1 meV of each other. Near Γ they have no splitting that is linear in k, or one with a coefficient under 0.05 eV Å. The fit gives about 0.044, which is too small to be resolved here."]}, "run_times": {"this_property": ["r²SCAN+SOC single point with band energies (24 atoms, 36 k-points, with a search for the band edges over many further k-points): 4.6 min on 16 vCPUs (AMD EPYC)."]}}